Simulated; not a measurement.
{"formula": "RbC8", "space_group": "Fddd", "property": "relaxed structure and ground state", "method": {"name": "r²SCAN+D4", "program": "dft", "in_general": "The crystal is relaxed with density functional theory in a plane-wave PAW code, using r²SCAN+D4, with spin. That is r²SCAN, a meta-GGA functional, with the D4 correction for dispersion forces. DFT starts from a learned potential's guess (PET-MAD or PET-OMat) where that lies near the starting structure, and from the starting structure too where the guess goes far. A few collinear magnetic orders are tried wherever a moment survives, and the relaxation keeps the starting symmetry unless such an order lowers it. All this is at 0 K, for perfectly ordered crystals, without zero-point energy, spin–orbit coupling or a Hubbard U. D4 adds an attraction between pairs of atoms, whose strength goes by their elements, their numbers of neighbours and their estimated charges, and a term for triples. For many elements the pairs' strength can change abruptly with the number of neighbours, which put steps of up to 40 meV per atom in the energies of their measured crystals as we scaled the cells. Such steps turned up with Be, Na, Mg, K, Ca, Cr, Mn, Fe, Co, Ni, Rb, Sr, Tc, Ru, Pd, In, Sn, Cs, Ba, Eu, Re, Os, Tl and Pb, though seldom with some of them. Smaller ones, of up to about 7 meV per atom, also turned up with some of the other elements, most often Mo and W."}, "notes": ["The dispersion term of r²SCAN+D4 can change abruptly with an atom's number of neighbours. As we scaled measured crystals' cells, this put steps of up to 11 meV per atom in the energies of some with Rb. We didn't check this crystal or its elements' references for such a step. One could make its cell and energy wrong."], "values": {"volume_Å3_per_atom": 13.22, "density_g_per_cm3": 2.53, "formation_energy_eV_per_atom": -0.036, "band_gap_eV": 0.0, "magnetic_order": "none"}, "structure": {"origin_choice": 2, "cell": {"a": 4.946, "b": 8.567, "c": 22.468}, "sites": [["Rb", "8a", 0.125, 0.125, 0.125], ["C", "32h", 0.125, 0.2916, 0], ["C", "32h", 0.1249, 0.2917, 0.5013]], "relaxed_in": "r²SCAN+D4", "starting_structure": "a calculated one from the Alexandria database", "before_relaxation": {"space_group": "Fddd", "origin_choice": 2, "cell": {"a": 4.96, "b": 8.593, "c": 22.802}, "sites": [["Rb", "8a", 0.125, 0.125, 0.125], ["C", "32h", 0.125, 0.2916, 0], ["C", "32h", 0.1249, 0.2917, 0.501]]}}, "notes_on_the_results": {"notes": ["Relaxed RbC₈: space group Fddd, 18 atoms in the primitive cell, 13.22 Å³ per atom, 2.53 g/cm³", "Neighbours: Rb has 12 C (8 at 3.15 and 4 at 3.18 Å). C1 has 3 C at 1.43 Å and 2 Rb at 3.15 Å. C2 has 3 C at 1.43 Å and 1 Rb at 3.18 Å.", "Formation energy: −0.036 eV per atom, from bcc Rb (space group Im-3m) and graphite (space group P6_3/mmc).", "Magnetism: no moments survive from a start with parallel spins.", "Band gap (r²SCAN+D4): none, so it is a metal. The density of states at the Fermi level, averaged over about 0.1 eV, is 0.20 per eV per atom."]}, "run_times": {"this_calculation": ["The learned potential PET-MAD, first guess at the structure, which DFT may not use (18 atoms): 13 s on 4 vCPUs (AMD EPYC).", "r²SCAN+D4 single point, 2 runs (18 atoms): 7 s (160 k-points, light settings) and 10 s (36 k-points, spin-polarised) on 4 vCPUs (AMD EPYC).", "r²SCAN+D4 single point, 2 runs (18 atoms): 6 s (160 k-points, spin-polarised, light settings) and 7 s (400 k-points) on 16 vCPUs (AMD EPYC).", "r²SCAN+D4 relaxation (18 atoms, 243 k-points, 6 steps): 11 s on 16 vCPUs (Intel Xeon).", "r²SCAN+D4 single point with band energies (18 atoms, 225 k-points, bands at 176 k-points): 22 s on 16 vCPUs (Intel Xeon).", "Together these used 14 vCPU-minutes."]}}